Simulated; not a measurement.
{"formula": "Li3Y2ScS6", "space_group": "C2/m", "property": "Bader charges", "method": {"name": "r²SCAN, with Bader's analysis of the density", "program": "our DFT code", "known_error": "In our tests on over 100 crystals, our DFT code's and VASP's mean charges of an element differed by 0.01 e in the median, and by about 0.3 e at most, in perchlorates, where our DFT code's match a calculation with all the electrons."}, "notes": ["A Bader charge is not an oxidation state: in a salt it's usually smaller, and in an alloy it also counts how the atoms share the space.", "Our own script averages the atoms' charges, and gives any maximum of the density on a bond between two like atoms of a non-metal or metalloid to those atoms.", "The remaining notes are on the crystal's structure and ground state.", "The gap in r²SCAN is typically 20 to 30% too narrow, by our tests."], "structure": {"cell": {"a": 6.65, "b": 11.531, "c": 6.524, "beta": 109.69}, "sites": [["Li", "2a", 0, 0, 0], ["Li", "4g", 0, 0.3405, 0], ["Y", "4h", 0, 0.1672, 0.5], ["Sc", "2d", 0, 0.5, 0.5], ["S", "4i", 0.2602, 0, 0.7444], ["S", "8j", 0.2418, 0.3399, 0.7467]], "relaxed_in": "r²SCAN", "starting_structure": "a calculated one from the Alexandria database"}, "values": {"mean_charges_e": {"Li": 0.91, "Y": 2.02, "Sc": 1.89, "S": -1.44}, "mean_basin_volumes_Å3": {"Li": 3.9, "Y": 14.0, "Sc": 10.2, "S": 31.0}}, "ground_state": {"method": "r²SCAN", "program": "our DFT code", "energy_above_hull_meV_per_atom": 7, "magnetic_order": "none"}, "run_times": {"this_property": ["Our DFT code, r²SCAN single point with Bader charges (12 atoms, 192 k-points): 49 s on 4 vCPUs (Intel Xeon)."]}}